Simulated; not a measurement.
{"series": "Decomposition of Ru(L)5 in the gas", "what_changes": "the ligand L", "about": "These values are gathered from the members' own records, and the series may have further members that aren't given here. A pair of members is compared in the methods that have both. The methods disagree on it if two put it in opposite orders, each by more than any stated margin, and it's otherwise too close to tell if one is within that margin. Signs are counted likewise. A percentage is null where the mean size is within the margin. Agreement between methods doesn't show that they're right.", "quantities": [{"quantity": "log10 of the forward rate per second of the first step of decomposition, or of a ceiling on it, at 300 °C", "methods_and_checks": ["Single points in Gaussian bases in the DFT code, on PBE0-D3(BJ) structures, for the single steps that a search with the learned potential OrbMol-v2 found likeliest. Saddles have transition-state theory's rates, and bonds that break without one a ceiling, from rejoining at every collision. The rates are for 10 Pa of the vapour in 100 Pa of N2, and are forward ones alone, so less is lost where the products rejoin. Surfaces, chains and routes of several steps aren't counted, and can be far faster. Against 5 measured rates of silanes' and aluminium alkyls' eliminations at high pressure, the rates were off by a mean factor of 18.1 in ωB97M-V, 19.8 in PBE0-D3(BJ) and 86.0 in r²SCAN-D4. As free-energy barriers, in ωB97M-V, 8 differences between them of over 0.2 eV (0.68 on average) were 29% off, and 100% had the right sign. So ωB97M-V missed our pass mark (tenfold, with differences under 50% off and 85% right in sign). No transition metal's rate was checked, nor the slowing at low pressure."], "members": [{"member": "Ru(CO)5", "note": "In ωB97M-V at 300 °C the fastest is Ru(CO)5 → Ru(CO)4 + CO, which has only a ceiling. It's for single molecules, with no oligomer counted.", "ωB97M-V": 5.0, "PBE0-D3(BJ)": 4.4, "r²SCAN-D4": 4.2, "ωB97M(2)": 4.5, "CCSD(T)": 5.1}, {"member": "Ru(PF3)5", "note": "In ωB97M-V at 300 °C the fastest is Ru(PF3)5 → Ru(PF3)4 + PF3, which has only a ceiling. It's for single molecules, with no oligomer counted.", "ωB97M-V": 3.6, "PBE0-D3(BJ)": 3.0, "r²SCAN-D4": 3.2, "ωB97M(2)": 2.5, "CCSD(T)": 3.5}, {"member": "RuF5", "note": "In ωB97M-V at 300 °C the fastest is RuF5 → RuF4 + F, which has only a ceiling. The vapour is then mostly oligomers, whose own channels weren't calculated, so this is only the route through the few single molecules, and not the vapour's rate. Its own record has doubts.", "ωB97M-V": -7.0, "PBE0-D3(BJ)": -6.6, "r²SCAN-D4": -11.4, "ωB97M(2)": -8.5, "CCSD(T)": -6.2}], "agreement": {"margin": 0.5, "all methods": {"on_each_member's_sign": {"agree": 3, "disagree": 0}, "on_each_pair's_order": {"agree": 3, "disagree": 0}}, "PBE0-D3(BJ) against ωB97M-V": {"on_each_member's_sign": {"agree": 3, "disagree": 0}, "on_each_pair's_order": {"agree": 3, "disagree": 0}, "mean_difference": -0.267, "mean_absolute_difference_as_percent_of_the_mean_size": 10.3, "mean_absolute_difference_in_changes_between_members_as_percent_of_their_mean_size": 8.3}, "r²SCAN-D4 against ωB97M-V": {"on_each_member's_sign": {"agree": 3, "disagree": 0}, "on_each_pair's_order": {"agree": 3, "disagree": 0}, "mean_difference": -1.87, "mean_absolute_difference_as_percent_of_the_mean_size": 35.9, "mean_absolute_difference_in_changes_between_members_as_percent_of_their_mean_size": 33.3}, "ωB97M(2) against ωB97M-V": {"on_each_member's_sign": {"agree": 3, "disagree": 0}, "on_each_pair's_order": {"agree": 3, "disagree": 0}, "mean_difference": -1.03, "mean_absolute_difference_as_percent_of_the_mean_size": 19.9, "mean_absolute_difference_in_changes_between_members_as_percent_of_their_mean_size": 8.3}, "CCSD(T) against ωB97M-V": {"on_each_member's_sign": {"agree": 3, "disagree": 0}, "on_each_pair's_order": {"agree": 3, "disagree": 0}, "mean_difference": 0.267, "mean_absolute_difference_as_percent_of_the_mean_size": 6.4, "mean_absolute_difference_in_changes_between_members_as_percent_of_their_mean_size": 7.5}}}]}